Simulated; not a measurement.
{"formula": "SnSe", "space_group": "Fmm2", "property": "one free layer's structure and bands, and the energy to peel it off the crystal", "method": {"name": "r²SCAN+rVV10, with HSE06 for the gap that is marked so", "program": "dft", "known_error": "In our tests its exfoliation energies lay within the wide scatter of measurements for three crystals and 35% under the one measurement for a fourth, the gaps of 11 monolayers were on average a fifth narrower than tunnelling spectra give on a substrate (which itself narrows them), and the ionisation energies of three dichalcogenides were within 0.15 eV of the usual values on a substrate, so that with the narrow gaps their affinities came out 0.4 to 0.6 eV too large, while wide-gap BN's ionisation energy was 1.5 eV too small. Those tests were all without HSE06."}, "notes": ["Here k is in the reciprocal vectors of the layer's cell.", "The layer's other figures leave out spin–orbit coupling.", "The layer was relaxed with about 14 Å of vacuum between its images, keeping its symmetry, and wasn't tested for distortions or unstable vibrations. Its cell is converged to about 0.3% by its stress, with any steps made between relaxations in fixed cells.", "The space group and the ground state are the bulk crystal's, as are the sizes of the errors in the later notes, though their warnings about the method hold for the layer too."], "caution": "Some of these results are doubtful; see the notes after them.", "values": {"exfoliation_energy_meV_per_Å2": 19.5, "exfoliation_energy_meV_per_atom": 88, "exfoliation_energy_from_a_better_stacking_meV_per_Å2": 30.4, "layer_band_gap_eV": 1.45, "layer_gap_is_direct": true, "layer_valence_top_at": "a point near k = (0.4, 0)", "layer_conduction_bottom_at": "a point near k = (0.4, 0)", "layer_band_gap_hse06_eV": 1.68, "layer_band_gap_with_spin_orbit_eV": 1.36, "layer_ionisation_energy_eV": 4.67, "layer_electron_affinity_eV": 3.22, "layer_magnetic_order": "none", "layer_thickness_between_outermost_nuclei_Å": 2.89, "layer_strain_when_freed_percent": {"least": 0.6, "greatest": 1.3}, "layer_spacing_in_the_crystal_Å": 6.37, "shortest_contact_between_layers_Å": 3.53}, "structure": {"free_layer": {"layer_group_in_its_standard_setting": "cm2e", "cell": {"a": 4.288, "b": 4.288, "gamma": 90.71}, "columns": ["element", "x", "y", "height_Å"], "atoms": [["Sn", 0.0076, 0.4924, -1.444], ["Sn", 0.5076, 0.9924, 1.444], ["Se", 0.4679, 0.0321, -1.226], ["Se", 0.9679, 0.5321, 1.226]], "relaxed_in": "r²SCAN+rVV10"}, "bulk_crystal": {"cell": {"a": 5.993, "b": 12.745, "c": 6.024}, "sites": [["Sn", "8c", 0, 0.1387, 0], ["Se", "8c", 0, 0.1488, 0.4751]], "relaxed_in": "r²SCAN+rVV10", "starting_structure": "a calculated one from the Alexandria database"}}, "ground_state": {"method": "r²SCAN+rVV10", "program": "dft", "energy_above_hull_meV_per_atom": 68, "magnetic_order": "none"}, "notes_on_the_results": {"notes": ["By an estimate from runs of rigid layers, the crystal would gain 10.8 meV/Å² by sliding its layers to another stacking.", "Where the edges lie is less sure than the gap, since other valleys may come close.", "In HSE06, by the DFT code, at the same positions and without spin–orbit coupling, the layer's gap is 1.68 eV, direct or nearly so. The crystal's gap in HSE06 is zero.", "In the DFT code's r²SCAN+rVV10, the layer's gap is 1.36 eV with spin–orbit coupling and 1.45 eV without.", "The shortest contact between the crystal's layers is Sn–Sn, which may be partly a chemical bond, unlike those in the van der Waals crystals of our tests.", "The remaining notes are on the crystal's structure and ground state.", "The crystal lies 68 meV per atom above another structure of this formula, one from the Materials Project in space group Pnma."]}, "run_times": {"this_property": ["r²SCAN+rVV10 single point, 22 runs (4 atoms, 1,859 k-points): 15 to 27 s each on 16 vCPUs (AMD EPYC), summing to 8.5 min.", "r²SCAN+rVV10 single point, 3 runs (4 atoms, cell with vacuum): from 8 s (24 k-points) to 21 s (169 k-points) on 4 vCPUs (AMD EPYC), summing to 39 s.", "r²SCAN+rVV10 relaxation in a fixed cell, 4 runs (4 atoms, 169 k-points, cell with vacuum): from 10 s (3 steps) to 12 s (4 steps) on 16 vCPUs (AMD EPYC), summing to 45 s.", "r²SCAN+rVV10 single point with band energies, 12 runs (4 atoms, cell with vacuum): from 13 s (36 k-points, bands at 23 k-points) to 25 s (32 k-points, bands at 60 k-points) on 4 vCPUs (AMD EPYC), summing to 4.0 min.", "HSE06 single point with band energies, 2 runs (4 atoms): 22 s (147 k-points, bands at 11 k-points) and 23 s (50 k-points, bands at 5 k-points) on 16 vCPUs (AMD EPYC).", "r²SCAN+rVV10+SOC single point with band energies (4 atoms, 24 k-points, bands at 14 k-points, cell with vacuum): 25 s on 4 vCPUs (AMD EPYC).", "Together these used 3.0 vCPU-hours."]}}